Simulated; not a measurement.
{"material": "amorphous SiO₂/largely crystalline HfO₂ with an oxide layer of 75% W and 25% Nb", "family": "dipole layers between amorphous silica and largely crystalline hafnia", "design": {"dopant": "W", "codopant": "Nb", "share": 25}, "added_cations_1e14_per_cm2": {"Nb": 1.81, "W": 5.44}, "method": "Learned potentials made this structure. NEP89 quenched the two films, and PET-MAD relaxed them, and then, with every mass set to 25 u, melted the middle of the stack at 5000 K, held it at 3200 K for 4.5 ps, cooled it to 1400 K in 9 ps and then to 100 K, and relaxed it. r²SCAN at 500 eV (PAW, Γ point, dipole correction) then relaxed it for up to 12 steps, towards 0.12 eV/Å. Atoms tagged 0 stayed where the potentials put them, and those tagged 2 moved as one body. The undoped stacks' and crystalline oxides' values were calculated beforehand in the DFT code, with the same PAW files. A threshold shift is the vacuum step of a blank, which is the same stack with a layer of HfO₂, less this stack's.", "check_against_measurements": "This method missed its check: for six elements, differences between mean shifts were 0.32 V off, where 0.25 was allowed and predicting no change gives 0.44. That supports a large change's direction, and not its size. The other quantities are unchecked. No measured shift was compared for Nb. No measured shift was compared for W.", "limits": "There is no silicon channel, gate metal or fixed charge, and the layer was put at the interface by hand. The potentials have no explicit long-range electrostatics. PET-MAD's energies favour large dipoles more than r²SCAN's do, so it probably exaggerates differences between layers. The slab's free faces can set its gap. The melt's height is fixed by an assumed volume for each oxide, which the added thickness mostly repeats.", "note": "This is one small glass. Its step scatters from glass to glass by 0.6 to 1.2 V, depending on the layer, so only the mean of many is a prediction. A state's shares are as the DFT code divides it among the atoms, and another division would give other shares.", "zero_of_the_shifts": "The blank only adds HfO₂ to HfO₂, which should shift nothing, yet its vacuum step lies 0.26 ± 0.05 V from that of the stack with no layer, for an unknown cause. So the zero of these shifts is unsure by about that much, and those from the blank were mostly more negative than the measured ones. This layer's mean shift is negative from the blank and positive from the stack with no layer, so the calculation doesn't show which way it moves a threshold.", "threshold_shift_of_all_cells_V": {"mean": -0.154, "standard_error": 0.077, "cells": 127, "mean_from_the_stack_with_no_layer": 0.11}, "r2SCAN": {"vacuum_step_hafnia_less_silica_eV": -1.621, "slab_gap_eV": 3.241, "highest_filled_state_shares": {"O": 0.95, "Si": 0.02, "Hf": 0.0, "W": 0.0, "Nb": 0.02}, "lowest_empty_state_shares": {"O": 0.39, "Si": 0.0, "Hf": 0.02, "W": 0.56, "Nb": 0.03}, "threshold_shift_V": 0.225, "largest_force_left_eV_per_angstrom": 0.602, "dopants": {"Nb": {"effective_coordination_number": 3.86, "oxygen_bond_angstrom": 1.886, "share_of_its_oxygens_on_Si": 0.25, "share_of_its_oxygens_on_Hf": 0.25}, "W": {"effective_coordination_number": 4.16, "oxygen_bond_angstrom": 1.814, "share_of_its_oxygens_on_Si": 0.16, "share_of_its_oxygens_on_Hf": 0.4}}, "Si_O_Si_bridges": 45, "oxygens_on_one_Si": 6, "O_O_bonds": 0}, "structure_from_the_learned_potentials": {"cell_angstrom": [10.5, 10.5, 30.0], "elements": "O O Si O Si O O O O O Si Si O O O O O O O Si O O Si O O O O O Si O O O O Si O Si O Si O O Si O O O Si O O O Si O Si Si Si Si Si O O O O O O O O O Si Si Si Si O Si O Si O O O Hf O O O O O O O Hf Hf O O O O O Hf Hf O O O O O O Hf Hf O O Hf O Hf O O Hf Hf O Hf Hf O O Hf O Hf O O Hf O O O O O O Hf O Hf O O Hf O O O Hf O Hf Hf O O Hf Hf O O O O O O O O W Nb O O Nb O O W O W W O O O O O O O W O O W O O", "tags": "1110110010000111110001001100101010111010100110110100000000110000011111112122121211122221112122111121111112211221122212222121222211221112112221121111111111111111111111111111111", "positions_angstrom": [[1.784, 3.662, 12.43], [10.189, 4.693, 9.319], [1.308, 0.677, 9.134], [2.556, 7.418, 8.541], [2.231, 2.531, 13.488], [9.384, 0.014, 12.432], [2.048, 0.667, 7.714], [3.734, 3.728, 5.781], [1.308, 9.628, 9.636], [0.396, 8.59, 7.497], [4.088, 7.032, 8.191], [5.14, 9.681, 6.662], [4.251, 5.845, 7.103], [2.137, 1.402, 10.342], [2.742, 9.882, 12.053], [7.005, 3.953, 12.323], [0.109, 7.314, 9.671], [0.891, 5.751, 11.488], [7.866, 5.01, 7.392], [4.957, 4.532, 6.465], [5.914, 10.472, 7.863], [8.265, 10.488, 9.069], [1.022, 4.642, 8.354], [4.654, 8.32, 7.401], [6.946, 0.696, 11.831], [1.732, 7.708, 16.587], [7.579, 8.41, 7.692], [7.849, 2.363, 8.131], [8.392, 1.312, 12.101], [9.134, 9.117, 5.62], [0.974, 1.505, 13.694], [1.551, 3.405, 7.442], [7.062, 4.342, 9.748], [1.189, 8.236, 8.845], [6.366, 9.146, 10.128], [10.173, 5.934, 10.413], [3.766, 7.524, 11.744], [7.139, 3.821, 8.211], [3.703, 5.059, 11.476], [9.204, 5.132, 5.249], [2.134, 4.733, 11.235], [6.347, 9.361, 5.586], [3.873, 10.435, 5.989], [2.15, 4.598, 9.569], [3.795, 8.819, 12.695], [7.524, 7.031, 5.505], [6.16, 6.186, 11.564], [10.394, 1.406, 8.835], [2.306, 0.413, 6.13], [4.628, 0.56, 10.663], [7.704, 5.474, 5.843], [7.001, 9.549, 8.687], [0.225, 5.644, 5.636], [2.143, 3.384, 5.901], [7.676, 8.526, 6.067], [5.615, 3.677, 7.682], [6.231, 4.824, 5.436], [2.024, 1.841, 5.397], [4.816, 6.587, 9.517], [8.796, 2.038, 10.704], [0.423, 7.21, 5.18], [0.58, 5.734, 7.23], [1.295, 9.807, 5.465], [1.266, 4.502, 5.072], [0.193, 8.676, 5.905], [4.634, 6.332, 11.105], [7.285, 5.065, 11.184], [8.809, 1.496, 9.168], [8.725, 5.862, 11.125], [5.853, 10.182, 11.292], [5.302, 9.39, 12.585], [3.215, 0.801, 11.409], [9.228, 6.908, 23.094], [5.133, 8.477, 18.987], [7.479, 9.661, 24.867], [5.732, 8.372, 24.488], [3.941, 5.519, 21.221], [2.233, 4.388, 22.904], [4.012, 0.3, 21.257], [3.983, 1.978, 24.926], [9.046, 2.899, 18.744], [2.17, 8.073, 19.291], [7.568, 2.975, 20.917], [9.235, 3.129, 24.492], [0.48, 0.544, 23.393], [5.737, 4.38, 22.907], [0.484, 1.978, 24.921], [5.936, 2.402, 14.469], [5.651, 0.256, 19.282], [1.04, 1.668, 17.33], [9.23, 8.373, 24.486], [9.22, 9.389, 20.762], [3.976, 9.662, 24.862], [7.48, 7.22, 24.914], [0.455, 2.992, 20.735], [8.57, 2.206, 13.424], [3.998, 3.014, 21.001], [9.403, 7.94, 19.261], [7.48, 5.789, 23.387], [7.45, 1.454, 19.428], [7.242, 7.916, 17.622], [2.217, 5.575, 19.298], [5.634, 9.356, 20.842], [7.441, 0.262, 21.178], [2.225, 9.414, 20.838], [3.978, 7.222, 24.913], [3.981, 4.418, 24.859], [2.279, 4.194, 20.744], [0.571, 1.455, 19.397], [0.476, 9.663, 24.858], [3.979, 5.791, 23.387], [7.726, 6.688, 19.233], [7.599, 5.528, 21.123], [7.485, 1.976, 24.928], [3.981, 0.544, 23.4], [0.482, 4.419, 24.855], [3.876, 6.87, 19.484], [5.734, 9.631, 22.909], [2.231, 6.911, 23.09], [5.735, 3.126, 24.494], [2.234, 1.658, 23.105], [5.65, 5.688, 19.388], [5.73, 6.904, 23.097], [0.48, 8.255, 21.175], [2.228, 9.634, 22.904], [9.233, 4.383, 22.904], [2.234, 3.13, 24.49], [5.734, 1.655, 23.112], [4.012, 1.57, 19.571], [0.459, 4.134, 17.123], [9.231, 1.659, 23.108], [7.482, 0.541, 23.401], [0.492, 5.514, 21.27], [9.289, 6.12, 16.605], [5.756, 2.79, 19.162], [2.23, 8.374, 24.483], [3.961, 8.196, 21.128], [5.773, 4.169, 20.754], [0.48, 5.793, 23.382], [7.485, 4.417, 24.862], [9.225, 9.634, 22.907], [9.229, 4.124, 20.801], [0.582, 6.87, 19.701], [0.481, 7.223, 24.909], [2.378, 2.872, 19.04], [2.545, 2.841, 15.077], [7.343, 8.245, 20.63], [5.295, 9.501, 16.251], [0.419, 6.619, 14.216], [8.278, 5.488, 13.991], [3.717, 1.406, 17.331], [9.219, 4.231, 17.356], [7.216, 3.49, 14.185], [9.517, 0.334, 15.46], [0.854, 9.141, 14.227], [5.435, 5.067, 17.164], [9.317, 0.395, 19.388], [2.272, 0.346, 19.402], [2.046, 7.352, 14.942], [6.102, 4.848, 15.488], [10.371, 0.076, 14.019], [2.544, 2.643, 16.954], [3.416, 1.768, 12.702], [0.504, 0.272, 21.236], [7.391, 5.018, 17.871], [3.81, 4.017, 17.229], [8.538, 8.237, 14.66], [9.487, 5.416, 19.18], [4.505, 6.592, 17.344], [6.22, 9.421, 17.659], [8.5, 3.457, 15.939], [2.884, 5.86, 14.926], [9.21, 6.67, 14.872], [3.38, 8.468, 14.203], [7.363, 0.346, 17.619]]}, "structure_after_r2SCAN": {"cell_angstrom": [10.5, 10.5, 30.0], "elements": "O O Si O Si O O O O O Si Si O O O O O O O Si O O Si O O O O O Si O O O O Si O Si O Si O O Si O O O Si O O O Si O Si Si Si Si Si O O O O O O O O O Si Si Si Si O Si O Si O O O Hf O O O O O O O Hf Hf O O O O O Hf Hf O O O O O O Hf Hf O O Hf O Hf O O Hf Hf O Hf Hf O O Hf O Hf O O Hf O O O O O O Hf O Hf O O Hf O O O Hf O Hf Hf O O Hf Hf O O O O O O O O W Nb O O Nb O O W O W W O O O O O O O W O O W O O", "tags": "1110110010000111110001001100101010111010100110110100000000110000011111112122121211122221112122111121111112211221122212222121222211221112112221121111111111111111111111111111111", "positions_angstrom": [[1.703, 3.55, 12.202], [10.185, 4.66, 9.305], [1.358, 0.653, 9.15], [2.556, 7.418, 8.541], [2.357, 2.548, 13.275], [9.79, 0.165, 12.276], [2.048, 0.667, 7.714], [3.734, 3.728, 5.781], [1.33, 9.61, 9.664], [0.396, 8.59, 7.497], [4.088, 7.032, 8.191], [5.14, 9.681, 6.662], [4.251, 5.845, 7.103], [2.321, 1.341, 10.275], [3.0, 9.962, 12.12], [7.152, 4.048, 12.33], [0.11, 7.31, 9.641], [0.819, 5.734, 11.458], [7.866, 5.01, 7.392], [4.957, 4.532, 6.465], [5.914, 10.472, 7.863], [8.269, 10.506, 9.044], [1.022, 4.642, 8.354], [4.654, 8.32, 7.401], [7.256, 0.59, 11.882], [1.861, 7.546, 16.71], [7.579, 8.41, 7.692], [7.849, 2.363, 8.131], [8.661, 1.341, 12.05], [9.134, 9.117, 5.62], [1.309, 1.375, 13.668], [1.551, 3.405, 7.442], [7.019, 4.34, 9.742], [1.189, 8.236, 8.845], [6.468, 9.099, 10.145], [10.14, 5.939, 10.35], [3.843, 7.566, 11.893], [7.139, 3.821, 8.211], [3.624, 5.128, 11.508], [9.204, 5.132, 5.249], [2.087, 4.756, 11.178], [6.347, 9.361, 5.586], [3.873, 10.435, 5.989], [2.166, 4.672, 9.528], [4.029, 8.891, 12.783], [7.524, 7.031, 5.505], [6.129, 6.175, 11.578], [10.44, 1.383, 8.873], [2.306, 0.413, 6.13], [4.891, 0.576, 10.677], [7.704, 5.474, 5.843], [7.001, 9.549, 8.687], [0.225, 5.644, 5.636], [2.143, 3.384, 5.901], [7.676, 8.526, 6.067], [5.615, 3.677, 7.682], [6.231, 4.824, 5.436], [2.024, 1.841, 5.397], [4.778, 6.636, 9.556], [8.832, 2.123, 10.644], [0.423, 7.21, 5.18], [0.58, 5.734, 7.23], [1.295, 9.807, 5.465], [1.266, 4.502, 5.072], [0.193, 8.676, 5.905], [4.605, 6.366, 11.142], [7.279, 5.115, 11.132], [8.838, 1.504, 9.144], [8.666, 5.96, 10.974], [6.089, 10.172, 11.328], [5.542, 9.385, 12.621], [3.442, 0.828, 11.338], [9.924, 7.484, 22.615], [5.733, 9.173, 18.472], [8.175, 10.237, 24.389], [6.427, 8.948, 24.009], [4.634, 6.096, 20.766], [2.929, 4.964, 22.425], [4.709, 0.9, 20.779], [4.678, 2.554, 24.448], [9.784, 3.456, 18.352], [2.939, 8.681, 18.796], [8.181, 3.585, 20.374], [9.931, 3.706, 24.013], [1.176, 1.12, 22.914], [6.432, 4.956, 22.428], [1.18, 2.554, 24.442], [6.372, 2.465, 14.562], [6.332, 0.954, 18.817], [1.539, 2.163, 17.004], [9.925, 8.949, 24.007], [9.908, 9.918, 20.282], [4.672, 10.238, 24.383], [8.176, 7.797, 24.436], [1.101, 3.573, 20.379], [8.842, 2.299, 13.318], [4.689, 3.602, 20.512], [10.083, 8.516, 18.74], [8.176, 6.365, 22.909], [8.169, 2.026, 18.962], [7.874, 8.539, 17.137], [2.961, 6.141, 18.859], [6.313, 9.988, 20.359], [8.109, 0.856, 20.715], [2.926, 9.967, 20.369], [4.674, 7.799, 24.435], [4.676, 4.994, 24.381], [2.925, 4.777, 20.299], [1.215, 2.032, 19.045], [1.172, 10.24, 24.38], [4.675, 6.368, 22.909], [8.427, 7.281, 18.711], [8.342, 6.142, 20.666], [8.18, 2.552, 24.45], [4.677, 1.12, 22.921], [1.178, 4.995, 24.376], [4.579, 7.453, 19.041], [6.43, 10.207, 22.43], [2.927, 7.487, 22.611], [6.431, 3.703, 24.016], [2.929, 2.235, 22.627], [6.404, 6.389, 19.042], [6.426, 7.481, 22.619], [1.186, 8.822, 20.588], [2.924, 10.21, 22.425], [9.929, 4.96, 22.426], [2.929, 3.706, 24.011], [6.43, 2.231, 22.634], [4.634, 2.172, 19.083], [1.086, 4.682, 16.6], [9.927, 2.235, 22.629], [8.178, 1.118, 22.922], [1.172, 6.12, 20.746], [9.704, 6.635, 16.123], [6.301, 3.611, 18.497], [2.925, 8.951, 24.004], [4.687, 8.786, 20.687], [6.445, 4.791, 20.296], [1.176, 6.37, 22.903], [8.181, 4.993, 24.384], [9.92, 10.21, 22.428], [9.914, 4.751, 20.329], [1.321, 7.462, 19.038], [1.177, 7.799, 24.431], [2.925, 3.424, 18.651], [2.836, 3.185, 14.698], [8.012, 8.853, 20.096], [5.964, 10.13, 15.742], [0.96, 6.704, 13.987], [8.686, 5.899, 13.618], [4.22, 1.918, 16.892], [9.856, 4.75, 16.948], [7.558, 3.591, 14.132], [9.858, 0.489, 15.369], [1.28, 9.184, 14.47], [6.026, 5.326, 16.999], [9.951, 0.953, 18.949], [2.94, 0.932, 18.993], [2.414, 7.427, 15.043], [6.647, 5.036, 15.32], [10.629, -0.039, 13.967], [3.014, 3.148, 16.542], [3.629, 1.928, 12.51], [1.164, 0.819, 20.788], [8.056, 5.49, 17.556], [4.259, 4.487, 16.82], [9.269, 8.737, 13.998], [10.21, 5.986, 18.654], [5.153, 6.925, 17.015], [6.857, 10.052, 17.172], [9.089, 3.848, 15.631], [3.282, 5.978, 14.883], [9.702, 7.06, 14.374], [3.72, 8.591, 14.342], [8.003, 0.978, 17.144]]}, "run_times": ["melt and quench of 2 cells with the learned potential PET-MAD, 64 runs (175 atoms): 2,221 to 6,387 s each on 4 vCPUs (AMD EPYC, Intel Xeon).", "r²SCAN relaxation, 128 runs (175 atoms): 112 to 1,471 s each on 16 vCPUs (AMD EPYC, Intel Xeon).", "HSE06 single point, 4 runs (175 atoms): 628 to 1,194 s each on 16 vCPUs (AMD EPYC, Intel Xeon)."]}